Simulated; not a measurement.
{"formula": "C20H25NO4", "space_group": "P1", "property": "band gap", "method": {"name": "HSE06, without phonons or spin–orbit coupling, but for the values that name the coupling", "program": "dft", "known_error": ""}, "notes": ["Coordinates of k are in the reciprocal axes of the conventional cell."], "values": {"band_gap_eV": 3.82, "gap_type": "indirect", "valence_top_at": "zone-boundary point k = (0, 0, 0.5)", "conduction_bottom_at": "zone-boundary point k = (0.5, 0, 0)", "least_direct_gap_eV": 3.88, "least_direct_gap_at": "zone-boundary point k = (0.5, 0, 0)", "band_gap_with_spin_orbit_eV": 3.82}, "structure": {"cell": {"a": 6.197, "b": 6.277, "c": 11.754, "alpha": 100.54, "beta": 97.39, "gamma": 92.37}, "sites": [["C", "1a", 0, 0, 0], ["C", "1a", 0.0142, 0.1243, 0.8036], ["C", "1a", 0.0283, 0.3862, 0.6881], ["C", "1a", 0.0513, 0.1873, 0.9376], ["C", "1a", 0.087, 0.5668, 0.6334], ["C", "1a", 0.1478, 0.2942, 0.7678], ["C", "1a", 0.1677, 0.8291, 0.9929], ["C", "1a", 0.2062, 0.9225, 0.5357], ["C", "1a", 0.2515, 0.3469, 0.3423], ["C", "1a", 0.3048, 0.6502, 0.6496], ["C", "1a", 0.3533, 0.3372, 0.8495], ["C", "1a", 0.3629, 0.8271, 0.6022], ["C", "1a", 0.4116, 0.3514, 0.0574], ["C", "1a", 0.4247, 0.3956, 0.2686], ["C", "1a", 0.4908, 0.6375, 0.2938], ["C", "1a", 0.6174, 0.2565, 0.2851], ["C", "1a", 0.7715, 0.8963, 0.9506], ["C", "1a", 0.8073, 0.2741, 0.6693], ["C", "1a", 0.9305, 0.6637, 0.5658], ["C", "1a", 0.9907, 0.8391, 0.517], ["H", "1a", -0.0009, 0.0721, 0.0918], ["H", "1a", 0.0688, 0.9615, 0.775], ["H", "1a", 0.1159, 0.6962, 0.0338], ["H", "1a", 0.114, 0.4476, 0.3306], ["H", "1a", 0.1824, 0.7601, 0.9019], ["H", "1a", 0.1919, 0.1763, 0.3176], ["H", "1a", 0.254, 0.0613, 0.4998], ["H", "1a", 0.3291, 0.8941, 0.0368], ["H", "1a", 0.3211, 0.381, 0.4343], ["H", "1a", 0.3512, 0.728, 0.2685], ["H", "1a", 0.4152, 0.5072, 0.87], ["H", "1a", 0.4299, 0.5724, 0.6969], ["H", "1a", 0.4835, 0.2402, 0.8172], ["H", "1a", 0.5307, 0.892, 0.6172], ["H", "1a", 0.54, 0.6904, 0.3876], ["H", "1a", 0.5626, 0.0845, 0.2617], ["H", "1a", 0.6244, 0.6744, 0.2473], ["H", "1a", 0.6889, 0.291, 0.377], ["H", "1a", 0.6506, 0.0181, 0.9509], ["H", "1a", 0.7412, 0.29, 0.2318], ["H", "1a", 0.7241, 0.779, 0.0025], ["H", "1a", 0.7661, 0.8091, 0.8604], ["H", "1a", 0.7623, 0.6004, 0.5523], ["H", "1a", 0.8676, 0.9123, 0.465], ["H", "1a", 0.9469, 0.3197, 0.9642], ["O", "1a", 0.3088, 0.3306, 0.1486], ["O", "1a", 0.596, 0.4326, 0.0619], ["O", "1a", 0.646, 0.2936, 0.6034], ["O", "1a", 0.8003, 0.1323, 0.7451], ["N", "1a", 0.2842, 0.2694, 0.9541]], "relaxed_in": "r²SCAN+rVV10", "starting_structure": "a measured one from the Crystallography Open Database"}, "ground_state": {"method": "r²SCAN+rVV10", "program": "dft", "energy_above_hull_meV_per_atom": 150, "band_gap_eV": 3.08, "magnetic_order": "none"}, "notes_on_the_results": {"notes": ["Spin–orbit coupling doesn't change the gap in r²SCAN on this structure, and so is taken not to change HSE06's.", "The remaining notes are on the crystal's structure and ground state.", "Its volume ends 5% smaller than in the measured structure from which it began. The calculation leaves out thermal and zero-point expansion."]}, "run_times": {"this_property": ["HSE06 single point with band energies (50 atoms, 12 k-points, bands at 6 k-points): 19 s on 16 vCPUs (AMD EPYC).", "r²SCAN single point, 2 runs (50 atoms): 10 s (24 k-points) and 37 s (96 k-points) on 16 vCPUs (Intel Xeon).", "r²SCAN single point with band energies, 2 runs (50 atoms, 24 k-points): 24 s (bands at 52 k-points) and 34 s (bands at 107 k-points) on 16 vCPUs.", "r²SCAN+SOC single point with band energies (50 atoms, 24 k-points, with a search for the band edges over many further k-points): 1.9 min on 16 vCPUs (AMD EPYC).", "Together these used 63 vCPU-minutes.", "Of these, the runs added for a study of the band edges with spin–orbit coupling (methods run: r²SCAN, r²SCAN+SOC) used 58 vCPU-minutes.", "A calculation may also rest on runs that weren't added for it."]}}